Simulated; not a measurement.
{"formula": "Sc3RuRh2Si3", "space_group": "Amm2", "property": "orbital make-up of the electronic states", "method": {"name": "r²SCAN, with Löwdin's projections of the states", "program": "our DFT code", "known_error": "In our tests on 61 crystals, our DFT code and VASP agreed within 0.05 eV on a centre and 1 point on a share nine times in ten, but another choice of orbitals often changes a share by 10 to 60% of itself, and typically moves a centre by 0.1 eV, or by 0.3 for an early metal's d and 0.7 for a metal's p."}, "notes": ["Our DFT code projects the states on free atoms' orbitals, made orthogonal by Löwdin's method, and our own script averages over energy, so counts and shares are approximate.", "A shell's centre is the mean energy of the middle 80% of its filled states, over all its element's atoms, and its marks are the means around their 10% and 90% points. Its count includes its share of the bonds, so a formally empty shell has one too.", "Energies are from the Fermi level, and states are counted down to −12 eV, or −17 for Sc 3d and Si 3p. A shell may have gaps between its marks, so its centre is a mean and needn't be a level. Weight in a distant band can pull a mark far out, and the centre too.", "Densities of states are of both spins, and are converged to about 5%, except beside narrow peaks and in dips. Those at the Fermi level are averaged over about 0.1 eV, so beside a steep edge they take in its tail.", "The rest of the states lies in shells that aren't named, such as most elements' outer s, or in no orbital, as between the atoms. Most metals' empty p shells aren't projected on, so their neighbours' counts and shares take in part of that weight.", "The d shell of Sc is wide enough to take in part of the neighbours' states, so its weight in the filled states and at the Fermi level can be too high."], "structure": {"cell": {"a": 3.654, "b": 11.504, "c": 6.687}, "sites": [["Sc", "2a", 0, 0, 0], ["Sc", "4d", 0, 0.2059, 0.3763], ["Ru", "2b", 0.5, 0, 0.3407], ["Rh", "4e", 0.5, 0.1229, 0.7078], ["Si", "2a", 0, 0, 0.5842], ["Si", "4e", 0.5, 0.1666, 0.0847]], "relaxed_in": "r²SCAN", "starting_structure": "a calculated one from the Open Quantum Materials Database"}, "values": {"filled_shells": {"Sc 3d": {"electrons_per_atom": 1.9, "centre_eV": -2.24, "lower_mark_eV": -6.2, "upper_mark_eV": -0.5}, "Ru 4d": {"electrons_per_atom": 7.5, "centre_eV": -2.48, "lower_mark_eV": -4.8, "upper_mark_eV": -0.9}, "Rh 4d": {"electrons_per_atom": 8.3, "centre_eV": -2.98, "lower_mark_eV": -4.9, "upper_mark_eV": -1.3}, "Si 3p": {"electrons_per_atom": 3.0, "centre_eV": -3.2, "lower_mark_eV": -5.2, "upper_mark_eV": -0.8}}, "states_at_the_fermi_level_per_eV_per_atom": 0.36, "mean_states_per_eV_per_atom_in_ranges_from_the_fermi_level": {"−1.5 to 0 eV": 0.64, "−0.3 to 0 eV": 0.41, "0 to 0.3 eV": 0.32, "0 to 1.5 eV": 0.52}, "shares_at_the_fermi_level_percent": {"Sc 3d": 37, "Si 3p": 20, "Rh 4d": 18, "Ru 4d": 17, "the rest": 8}, "states_at_the_fermi_level_per_eV_per_atom_of_its_element": {"Sc 3d": 0.39, "Ru 4d": 0.55, "Rh 4d": 0.29, "Si 3p": 0.22}}, "ground_state": {"method": "r²SCAN", "program": "our DFT code", "energy_above_hull_meV_per_atom": 29, "magnetic_order": "none"}, "notes_on_the_results": {"notes": ["Within 1.5 eV of the Fermi level the density of states, per eV and atom and averaged over about 0.1 eV, is highest (0.89) at −1.40 eV. It stays above half of that from −2.83 to −0.48 eV, which reaches beyond those 1.5 eV. Within 1.5 eV of the Fermi level it is lowest (0.26) at +0.30 eV."]}, "run_times": {"this_property": ["Our DFT code, r²SCAN single point with density of states (9 atoms, 360 k-points, 2,592-point k-mesh for the density of states): 41 s on 16 vCPUs (AMD EPYC)."]}}